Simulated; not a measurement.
{"step": "Ir(EtCp)(cod)* + H* → Ir(cod)* + EtCpH*", "abbreviations": {"EtCpH": "1-ethylcyclopentadiene, C7H10", "EtCp": "ethylcyclopentadienyl, C7H9", "cod": "1,5-cyclooctadiene, C8H12"}, "face": "Ir(111)", "about": "Part of a network of reactions for the thermal atomic layer deposition of Ir on itself. The slab was cut from the crystal at rev-vdW-DF2's lattice (a = 3.859 Å), and is 11.1 Å thick, with its lowest 67% of atoms held. In rev-vdW-DF2's tests of this slab with Cl, CO and an adatom, a finer k-mesh than the energies' moved an energy of adsorption by up to 0.02 eV (1.0%), a wider cell (where the site was the same) by 0.05 eV (2.3%), and more held layers by 0.06 eV (2.9%), where the percentages are of those energies' mean size.", "method": "Plane-wave PAW DFT in our DFT code. rev-vdW-DF2 made the structures and vibrations, from starts that learned potentials proposed, and r²SCAN+rVV10, optB88-vdW and RPBE are single points on those structures. optB88-vdW is close kin to rev-vdW-DF2, so their agreement shows little, and RPBE has no dispersion, so it binds large fragments too weakly. A star marks what is adsorbed. Each fragment is alone in its cell on a clean face, where a film that grows is crowded and rough. Energies are electronic, with no zero-point energy unless they say so. The slab is Ir150, with its lowest 100 atoms held, in a cell of 1.61 nm² by 32.5 Å, with a dipole correction. Its k-mesh is 2×2 shifted for structures and 3×3 shifted for energies, which are extrapolated from a Gaussian smearing of 0.2 eV. Each energy had a search for lower electronic states. rev-vdW-DF2's also tested for a magnet, and the other methods have spin only where it found one. Wavenumbers are with the slab held still, so by the reduced mass the stretch of a bond to one of its atoms is too low, by up to about half where that atom is much the lighter. Reactants and products are each at their lowest found, and apart, from runs that aren't among those timed here. For a metal complex that any cycle doses, a whole silane, H2, O2, O3 and N2O, that is only among the forms in which it lands from the gas. Atoms count as bonded within 1.22 times the sum of their covalent radii plus 0.1 Å, and hollows of different stacking aren't told apart.", "search": "The learned potential PET-MAD began 64 scans, and refined the lowest. Another learned potential climbed from 32 copies of the lowest tops. DFT tried 3 of the lowest paths, and a lower one may exist. Moves between sites and conformers are taken to be faster than the step. One calculator jumped between all these structures, which is the likely cause of any warning on its trajectory's energy.", "known_errors": ["Against 15 barriers of small molecules on Ru, Rh, Ir and NiAl, derived from measurements (three are those of functionals that match molecular beams, one of them RPBE), the mean absolute error was 0.41 eV (46% of the mean size) in rev-vdW-DF2, 0.50 (55%) in r²SCAN+rVV10, 0.35 (39%) in optB88-vdW and 0.16 (18%) in RPBE. On average rev-vdW-DF2 put the 7 from the gas 0.56 eV (77%) too low, the 5 splittings on the surface 0.29 eV (31%) too low and the 3 recombinations 0.28 eV (22%) too high. In rev-vdW-DF2, 29 differences between them of over 0.2 eV (0.87 on average) were 58% off, and 86% had the right sign. So rev-vdW-DF2 missed our pass mark (0.2 eV and 25%, with differences under 50% off and 85% right in sign). RPBE met it. Trends between faces are barely tested. No measured case had a halogen, a precursor or a large ligand, or was on Mo or a silicide.", "In all 26 whole reactions that were checked against tabulated enthalpies (of metal halides, carbonyls and RuO₄), all four methods put the way from the gaseous precursor to the film too far uphill, by a mean 1.6 to 1.9 eV a molecule (47% to 57% of the mean size). Their spread doesn't show this error, and how it's shared among the steps is unknown.", "A random 162 steps were searched again on PET-MAD alone, about three times as hard and from another seed. In rev-vdW-DF2 its top was over 0.1 eV lower (about 14% of a typical barrier) in 24, and that much higher in 11. Only 10 of the lower ones were converged saddles that lead to the products, and those were at most 0.5 eV lower.", "As a test of the program alone, VASP made r²SCAN+rVV10 single points on the same structures for 1099 steps of smaller fragments without spin. Its barriers differed from our DFT code's by a mean 0.004 eV (0.6% of their mean size), and by at most 0.03."], "outcome": "On the lowest proposed path DFT couldn't converge this step's saddle, so the barrier is only an estimate, which may be too high or too low. The top is no stationary point: DFT relaxed it with its reacting coordinates held where PET-MAD's path was highest, and with springs on any other bond within the adsorbate that was about to part. Its distances from the slab were held too, as a first relaxation slid away from that point or was otherwise unsound. ", "reaction_energy_eV": {"rev-vdW-DF2": -2.45, "r²SCAN+rVV10": -2.71, "optB88-vdW": -2.37, "RPBE": -1.4, "range": "1.31 eV, 59% of their mean size (0.34 eV without RPBE)", "signs": "agree"}, "in_rev-vdW-DF2": {"apart": {"Ir(EtCp)(cod)*": "C to 1 Ir", "H*": "H to 1 Ir", "Ir(cod)*": "Ir to 3 Ir", "EtCpH*": "C to 1 Ir (×4)"}, "at_the_top": {"bonds_to_the_slab_Å": {"C10–Ir(s)": [2.27], "C12–Ir(s)": [2.05], "C14–Ir(s)": [2.16]}, "own_bonds_Å": {"C2–C6": 1.53, "C6–C9": 1.49, "Ir1–C10": 2.17, "C9–C10": 1.42, "Ir1–C12": 2.31, "C10–C12": 1.51, "Ir1–H13": 1.79, "C12–H13": 1.23, "C12–C14": 1.51, "C9–C16": 1.5, "C14–C16": 1.55, "Ir1–C18": 2.15, "Ir1–C20": 2.16, "C18–C20": 1.42, "C20–C22": 1.51, "C22–C25": 1.54, "Ir1–C28": 2.12, "C25–C28": 1.52, "Ir1–C30": 2.13, "C28–C30": 1.43, "C30–C32": 1.51, "C18–C35": 1.52, "C32–C35": 1.54}, "bader_charge_e": 0.28, "bader_charges_e": {"Ir1": 0.45, "C2": 0.01, "C6": 0.05, "C9": -0.02, "C10": -0.26, "C12": -0.16, "C14": -0.08, "C16": 0.02, "C18": -0.08, "C20": -0.08, "C22": 0.04, "C25": 0.05, "C28": -0.09, "C30": -0.07, "C32": 0.06, "C35": 0.05}, "work_function_eV": {"clean": 5.75, "with_it": 4.02}, "d_band_centre_of_the_bonded_atoms_when_clean_eV": -2.13, "largest_move_of_a_slab_atom_Å": 0.12, "wavenumbers_cm-1": "9 25 46 53 65 67 86 93 101 140 164 174 183 211 234 248 255 273 311 320 380 386 403 448 457 472 481 508 548 566 604 647 675 683 706 720 774 779 791 814 822 828 860 865 882 883 889 914 954 956 962 984 992 993 1000 1025 1036 1054 1057 1076 1089 1112 1145 1155 1157 1167 1198 1200 1214 1222 1224 1265 1279 1286 1313 1318 1328 1347 1350 1353 1362 1372 1400 1414 1418 1430 1432 1434 1435 1438 1457 1462 1917 2626 2860 2884 2888 2901 2904 2911 2915 2915 2936 2944 2959 2961 2972 2989 2991 2992 2999 3004 3013 3021"}}, "notes": ["Ir(EtCp)(cod)* is taken as it lands from the gas, with no full bond from its Ir to the slab. A form with one may be much lower, and may be the one in which it lands on another face.", "Whatever has over nine atoms other than H is in a wider cell than the rest. Each energy is taken against its own cell's clean slab."], "run_times": ["a search for a fragment's poses with the learned potential PET-MAD (187 atoms): 888 s on 16 vCPUs (AMD EPYC).", "a search for a step's saddles with the learned potential PET-MAD (188 atoms): 7,241 s on 16 vCPUs (AMD EPYC).", "rev-vdW-DF2 search for a saddle and its ends in our DFT code, with the learned potential PET-MAD choosing the steps (188 atoms): 19,538 s on 16 vCPUs (Intel Xeon).", "rev-vdW-DF2 relaxation of a slab in our DFT code (150 atoms): 177 s on 16 vCPUs (AMD EPYC).", "a run of our DFT code that needed more memory, 2 runs (150 to 188 atoms): 257 to 419 s each on 16 vCPUs (AMD EPYC).", "rev-vdW-DF2 single point on a slab in our DFT code, with a search for lower electronic states, 2 runs (150 to 188 atoms): 979 to 1,008 s each on 32 vCPUs (AMD EPYC).", "r²SCAN+rVV10 single point on a slab in our DFT code, with a search for lower electronic states, 2 runs (150 to 188 atoms): 796 to 1,204 s each on 16 vCPUs (AMD EPYC).", "optB88-vdW single point on a slab in our DFT code, with a search for lower electronic states, 2 runs (150 to 188 atoms): 234 to 408 s each on 16 vCPUs (AMD EPYC).", "RPBE single point on a slab in our DFT code, with a search for lower electronic states, 2 runs (150 to 188 atoms): 158 to 369 s each on 16 vCPUs (AMD EPYC).", "rev-vdW-DF2 single point on a slab in our DFT code, with a search for lower electronic states (150 atoms): 92 s on 16 vCPUs (AMD EPYC).", "searches for saddles and their ends with a learned potential, and not DFT (188 atoms): 52 s on one shared H100.", "rev-vdW-DF2 relaxation of a held top in our DFT code, with the learned potential PET-MAD choosing the steps (188 atoms): 437 s on 16 vCPUs (AMD EPYC).", "rev-vdW-DF2 force constants of an adsorbate by finite differences in our DFT code, 7 runs (188 atoms): 2,460 to 3,351 s each on 16 vCPUs (AMD EPYC)."]}